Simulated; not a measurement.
{"defect": "a dangling bond on In, backed by two As and one O", "passivant": "F", "place": "0.5 Å into the InAs from interface 2, the lower cation-terminated (001) face of InAs under Al₂O₃", "stack": "Al₂O₃ on In-terminated InAs(001)", "series": ["one dangling bond's passivants (at H112, a dangling bond on In, backed by two As and one O) in a stack of Al₂O₃ on In-terminated InAs(001), by the passivant", "F on the dangling bonds in a stack of Al₂O₃ on In-terminated InAs(001)"], "model": "The clean cell has 256 atoms and is 12.2 × 12.2 Å in the plane. It repeats 16 Å of InAs and 13 Å of amorphous Al₂O₃, with no vacuum. The cell is a periodic stack of 16 Å of InAs(001), at its own r²SCAN lattice in the plane, and 13 Å of amorphous Al₂O₃, of about 3.2 g/cm³. The channel's two faces have 34 In–O and 2 In–H bonds. The film has just enough oxygen to close every shell. The learned potentials NEP89 and PET-MAD melted the film and cooled it over about 140 ps, with restraints that kept the faces' chosen bonds, the layers and a small dipole, and kept it from crystallising. It was chosen from several such quenches for a clean gap and a weak field in the channel, in r²SCAN. r²SCAN made and undid 24 defects in it, to let it settle, and relaxed its atoms and its period. A real interface has many local structures, and this is only one model.", "method": "Plane-wave PAW DFT in our DFT code, with waves that fade out about a cutoff of 510 eV and end at 561, the one k-point (¼, ¼, ¼) and 0.01 eV of Gaussian smearing. The meta-GGA r²SCAN and the screened hybrid HSE06 each relaxed all the atoms, at a fixed lattice. The learned potential PET-MAD, which knows no charge, relaxed 11 starts of the bare defect and 42 with the passivant, and proposed their forms. Rough neutral single points, and then the relaxed states' orbitals, suggested which charges could be stable with the Fermi level between about -1.6 and 2.5 eV on HSE06's scale below. No charge past ±4 was tried, nor past ±2 in a cell that differs from the clean one only by an O atom or an added H. r²SCAN relaxed the likeliest forms, and any that were built by rule, with the charge +1, 0 or −1 when bare and 0 with the passivant. In each charge that the passivated one held, it also relaxed any new form among the lowest two that another learned potential found from those forms and 32 or more distortions. For the passivated defect that search had two rounds, whose starts and forms are counted together, repeats included. The second had more and other distortions, and handed up to twice as many forms to r²SCAN. HSE06 relaxed the lowest of them, and further starts. Each charge's lowest state was then solved again with a free spin and a search for lower electronic states. A charge counts only if it stays at the defect, and its periodic images are removed by this study's own solution of Komsa and Pasquarello's model for layered dielectrics. The single points are only of the charges that HSE06 holds. So small a cell can't show a shallow level. A layer's band edges are calculated apart, in the same functional on a k-mesh, and lined up by the potential at its inner atoms. They are the bulk material's, and lack a thin layer's confinement, though a monolayer's are those of the lone sheet. A crystal's have r²SCAN's shift from spin–orbit coupling, which nothing else has, and a glass's lie in the tails of its bands. No energy has vibrations or temperature.", "known_errors": "Against 10 measured activation energies of H₂'s reaction with dangling bonds and of the H's loss, with zero-point terms, HSE06 was 0.35 eV off on average (16% of their size). That missed our marks, but beat predicting no change between like cases. The others' mean misses were: HISS 0.36 eV (17%), r²SCAN 0.39 eV (18%). At the Si and Ge of a channel, its barriers counted from H₂ in the gas were on average 0.33 eV too low (21%), and its energies to free an H atom 0.48 eV too high (18%). Some of the measured barriers count from H₂ dissolved in the oxide, which could move that first error by 0.1 eV (6%) either way. Those are all in Si, SiGe, SiC or SiO₂, and no other material's, passivant's or step's energy was checked. r²SCAN's anharmonic X–H stretches were on average 2.6% from 12 measured ones, some of them on free surfaces. That failed our check, as it did no better between like cases than predicting no change. Against 10 measured levels of dangling bonds at Si and SiC under SiO₂, HSE06 was 0.58 eV off on average (28% of the gap). That failed our check, as it did no better between like cases than predicting no change. On Si its +1/0 levels were on average 0.31 eV too low (28%), and its 0/−1 levels 0.13 eV too high (12%). On SiC those of a C adatom over a second-layer C, which may not be the measured centre, were 2.01 eV too high (62%). Against 46 measured levels of main-group defects in bulk crystals, placed in the middle of such stacks' channels, HSE06 gave a value for 43, and was 0.13 eV off on average (7% of the gap). That missed our marks, but beat predicting no change between like cases. Against 24 measured levels of transition metals placed likewise, HSE06 was 0.18 eV off on average (13% of the gap). That passed our check. Against 9 measured levels in insulators, which are less surely assigned, HSE06 gave a value for 7, and was 0.54 eV off on average (8% of the insulator's calculated gap), mostly too low. That missed our marks, but beat predicting no change between like cases. Against 36 measured valence offsets at insulators, HSE06 was 0.73 eV off on average (36% of their size), mostly too low. That missed our marks, but beat predicting no change between like cases. HSE06's isotropic hyperfine couplings were a median of 22% from 9 measured ones. That missed our marks, but beat predicting no change between like cases. This stack's HSE06 barrier for holes from InAs into amorphous Al₂O₃, as a mean over its interfaces, is 0.59 eV (22%) under the median of 2 laboratories' measurements. This stack's HSE06 barrier for electrons from the valence edge of InAs into amorphous Al₂O₃, as a mean over its interfaces, is 0.10 eV (3%) under the median of 2 laboratories' measurements. A 4×4 k-mesh moved r²SCAN's formation energies of seven defects by up to 0.03 eV (about 1%) in a stack on Si that is 12 Å wide, and a Si vacancy's by 0.18 eV (about 5%) in one of 11 Å. The search for forms had one round unless the method says two, and it can miss a lower one, above all in a glass. After one round, a harder search put some charge over 0.1 eV lower in r²SCAN in 18 of 70 random defects, by 0.55 eV on average (19% of those formation energies) and up to 1.3. After two, a third round did so in 8 of 50 others, by 0.47 eV on average (23% of those formation energies) and up to 1.0. A state with fewer than two unpaired electrons had our DFT code's light search for lower electronic states, and its standard one lowered none of 180 such states. In 139 defects, VASP's r²SCAN levels on the same structures differed by 0.02 eV on average (0.8% of the first layer's HSE06 gap). In 73 cases drawn at random, a wider search from another seed found a passivated form over 0.1 eV lower in r²SCAN for 21, by up to 3.44 eV (74% of its binding energy). In 69 cases, VASP's r²SCAN binding energy on the same structures differed by 0.03 eV on average (0.5%).", "notes": ["The stack was built round an H atom at this site, so a larger passivant may have less room than one that was there as the insulator grew.", "In each charge the search preferred forms in which the passivant stays as a cap on that atom. One with other bonds can be lower.", "In HSE06 the passivant isn't only a cap, as it also bonds to other atoms: in charge 0, Al182. Such a charge's energies aren't those of one bond.", "The lone interstitial: In HSE06's charge +1 it brings the new bonds As47–F257 and In53–F257. In HSE06's charge −1 it makes no bond.", "Bare: In r²SCAN charge +1 lies 0.58 eV lower, by its relaxation alone, once the defect has moved to a site nearby, which isn't counted here.", "Bare: At a level outside the gap of InAs, one of the two charges would in time give its carrier to those bands. It stays at the defect here, since this thin cell's gap is wider or its own atoms hold it.", "With the passivant: No other charge was run, as no form had an orbital at the defect that could take one in that range. This cell can't show a shallow level.", "Bare: In a separate study, in a cell of twice the area, charge −1 didn't stay at the defect or gave no result, so it may be bound only by the small cell."], "conventions": "Edges, levels and orbitals count from each functional's own valence edge of InAs, where that layer comes nearest to the bare defect, though a lone interstitial inside that layer counts from the edge at its own place. A built-in field makes that edge vary with depth, which moves any energy that changes the charge. A binding energy is what it takes to remove the passivant, and a reaction energy is negative where passivation gives energy off. An energy at an edge or at mid-gap has the Fermi level there in InAs, and each defect in its lowest held charge. Atoms keep their numbers in the clean stack, added ones follow those, and z runs across the layers. Each near atom is at its periodic image nearest the defect, so a bond may cross the cell's edge. An IAO charge is an atom's charge in our DFT code's intrinsic atomic orbitals.", "band_edges_eV": {"HSE06": {"InAs": {"valence": 0.0, "conduction": 0.25}, "amorphous Al₂O₃": {"valence": -1.83, "conduction": 3.61}}, "HISS": {"InAs": {"valence": 0.0, "conduction": 0.55}, "amorphous Al₂O₃": {"valence": -2.34, "conduction": 4.17}}, "TASK": {"InAs": {"valence": 0.0, "conduction": 0.57}, "amorphous Al₂O₃": {"valence": -1.36, "conduction": 4.76}}, "r²SCAN": {"InAs": {"valence": 0.0, "conduction": -0.02}, "amorphous Al₂O₃": {"valence": -1.25, "conduction": 3.12}}}, "binding_energy_eV": {"against a free F atom": {"with both in charge 0": {"HSE06": 4.85, "HISS": 5.15, "r²SCAN": 5.01}, "at the valence edge": {"HSE06": 3.78, "HISS": 3.93, "r²SCAN": 4.21}, "at mid-gap": {"HSE06": 3.91, "HISS": 4.21, "r²SCAN": 4.21}, "at the conduction edge": {"HSE06": 4.03, "HISS": 4.48, "r²SCAN": 4.21}}, "against interstitial F, as found at one place 7.3 Å into the InAs": {"at the valence edge, where HSE06 gives that the charge +1": {"HSE06": 0.95, "r²SCAN": 0.9}, "at mid-gap, where HSE06 gives that the charge −1": {"HSE06": 1.1, "r²SCAN": 0.9}, "at the conduction edge, where HSE06 gives that the charge −1": {"HSE06": 1.1, "r²SCAN": 0.9}}}, "reaction_energy_at_mid-gap_eV": {"exchanging atoms with F₂ molecules": {"HSE06": -3.13, "HISS": -3.56, "r²SCAN": -3.36}, "from HF, giving off 1/2 H₂": {"HSE06": -0.22, "HISS": -0.52, "r²SCAN": -0.54}}, "effect on the gap of InAs": {"bare, it has the charge +1 across the gap, as a fixed charge or an ionised donor; with the passivant, it is neutral across the gap": ["HSE06", "HISS"]}, "lowest_held_charges_as_the_Fermi_level_rises_through_that_gap": {"bare": {"HSE06": ["+1"], "HISS": ["+1"], "TASK": ["+1"], "r²SCAN": ["+1"]}, "passivated": {"HSE06": ["0"], "HISS": ["0"], "r²SCAN": ["0"]}}, "charge_transition_levels_eV": {"bare": {"+1/0": {"HSE06": 1.07, "HISS": 1.22, "TASK": 1.01, "r²SCAN": 0.8}, "0/−1": {"HSE06": 1.31, "HISS": 1.55, "TASK": 1.6}}, "passivated": "No deep level was found."}, "agreement_of_the_functionals": {"spread_of_the_binding_energy_at_mid-gap": "0.30 eV, or 8% of HSE06's binding energy", "all_give_the_reaction_with_the_elements_one_sign": true, "all_give_one_effect_on_the_gap": true}, "bare_at_mid-gap_in_HSE06": [{"charge": "+1", "net_spin_moment_mu_B": 0, "atoms": [{"atom": "In8", "bonds_angstrom": {"O103": 2.065, "As16": 2.546, "As13": 2.553}, "bond_angles_degrees": [95.5, 120.7, 126.4], "iao_charge": 0.71, "iao_charge_in_the_clean_stack": 0.56}], "largest_move_of_a_host_atom_angstrom": {"within 5 Å": 0.33, "beyond": 0.18}, "included_correction_for_periodic_images_eV": 0.07}], "passivated_in_HSE06": [{"charge": "0", "net_spin_moment_mu_B": 0, "atoms": [{"atom": "F257", "bonds_angstrom": {"Al182": 1.884, "In8": 2.083}, "bond_angles_degrees": [165.2], "iao_charge": -0.51}, {"atom": "In8", "bonds_angstrom": {"F257": 2.083, "O103": 2.084, "As13": 2.565, "As16": 2.567}, "bond_angles_degrees": [97.5, 97.9, 109.0, 109.2, 116.1, 125.0], "iao_charge": 0.81, "iao_charge_in_the_clean_stack": 0.56}, {"atom": "Al160", "bonds_angstrom": {"O125": 1.723, "O202": 1.784, "O201": 1.789, "O242": 1.807}, "bond_angles_degrees": [86.9, 100.3, 110.7, 113.5, 118.6, 124.4], "iao_charge": 1.33, "iao_charge_in_the_clean_stack": 1.32}, {"atom": "O221", "bonds_angstrom": {"Al241": 1.774, "Al161": 1.812, "Al196": 1.95}, "bond_angles_degrees": [95.6, 119.7, 137.1], "iao_charge": -0.9, "iao_charge_in_the_clean_stack": -0.9}, {"atom": "O198", "bonds_angstrom": {"Al142": 1.735, "Al217": 1.779, "Al156": 2.006}, "bond_angles_degrees": [93.0, 108.7, 131.4], "iao_charge": -0.9, "iao_charge_in_the_clean_stack": -0.89}, {"atom": "Al232", "bonds_angstrom": {"O150": 1.828, "O141": 1.86, "O125": 1.914, "O218": 1.971, "O129": 2.045}, "iao_charge": 1.33, "iao_charge_in_the_clean_stack": 1.3}], "new_bonds_angstrom": {"In8–F257": 2.08, "Al156–O198": 2.01, "Al182–F257": 1.88, "O186–Al255": 2.15}, "broken_bonds_angstrom": {"Al160–O221": 2.61, "O198–Al232": 2.91}, "largest_move_of_a_host_atom_angstrom": {"within 5 Å": 0.35, "beyond": 0.57}, "included_correction_for_periodic_images_eV": -0.01, "near_atoms_angstrom": {"In8": [-0.44, 0.45, 0.83], "F257": [0.44, -0.45, -0.83], "O103": [-1.23, 2.12, -0.14], "Al182": [1.61, -1.34, -2.01], "O202": [-0.53, 1.54, -2.57], "As13": [-1.82, -1.31, 2.09], "As16": [1.36, 1.67, 2.19], "O138": [0.9, -2.81, -1.22], "O242": [2.35, 0.28, -2.18], "Al248": [-0.13, 2.98, -1.3], "Al160": [1.18, 1.35, -3.04], "O165": [-2.0, -0.92, -2.8], "Al122": [-1.97, 0.82, -3.29], "O201": [1.48, 2.9, -2.19], "O218": [0.8, -1.2, -3.65], "Al139": [-0.52, -3.81, -1.39], "In7": [-3.03, 2.97, 0.46], "O105": [3.19, -2.21, -1.88], "Al142": [-0.86, -1.89, -3.8], "Al241": [3.88, 1.17, -1.91], "O125": [1.43, 1.28, -4.74], "O221": [3.62, 2.21, -3.32], "Al232": [1.57, -0.53, -5.34], "Al161": [2.78, 3.81, -3.11], "O198": [-1.14, -1.59, -5.48], "Al196": [3.15, 1.99, -5.2], "O141": [3.3, 0.13, -5.56], "O129": [1.77, -2.47, -5.95], "Al217": [-2.21, -0.43, -6.3], "O150": [0.89, -0.07, -6.97], "Al156": [-2.08, -3.18, -6.27]}}], "run_times": ["r²SCAN relaxation in our DFT code, 9 runs (255 to 257 atoms): 126 to 828 s each on 16 vCPUs (AMD EPYC, AMD EPYC 9755, Intel Xeon).", "search of the defect's forms with the learned potential PET-MAD, 5 runs (255 to 257 atoms): 210 to 281 s each on 16 vCPUs (AMD EPYC, Intel Xeon).", "r²SCAN single point with a search for lower states in our DFT code, 3 runs (255 to 256 atoms): 117 to 173 s each on 32 vCPUs (AMD EPYC, Intel Xeon).", "r²SCAN rough single points on the proposed forms in our DFT code, 7 runs (255 to 257 atoms): 195 to 367 s each on 16 vCPUs (AMD EPYC 9755, Intel Xeon, Intel Xeon 6975P-C).", "HSE06 relaxation in our DFT code, 5 runs (256 to 257 atoms): 21 to 37 s each on one H100.", "HSE06 single point with a search for lower states in our DFT code (256 atoms): 52 s on one H200.", "HSE06 relaxation in our DFT code, 3 runs (255 atoms): 383 to 928 s each on 32 vCPUs (AMD EPYC).", "HSE06 single point with a search for lower states in our DFT code, 3 runs (255 atoms): 1,191 to 3,770 s each on 32 vCPUs (Intel Xeon).", "HISS single point with a search for lower states in our DFT code, 3 runs (255 atoms): 1,547 to 1,790 s each on 32 vCPUs (AMD EPYC, AMD EPYC 9755).", "HISS single point with a search for lower states in our DFT code (256 atoms): 79 s on one H200.", "TASK single point with a search for lower states in our DFT code, 4 runs (255 to 256 atoms): 122 to 369 s each on 32 vCPUs (AMD EPYC, AMD EPYC 9755, Intel Xeon).", "r²SCAN relaxation in our DFT code, 21 runs (256 to 257 atoms): 13 to 46 s each on one H100.", "relaxations with a learned potential, and not DFT, 6 runs (256 to 257 atoms): 6 to 14 s each on one shared H100.", "r²SCAN single point with a search for lower states in our DFT code, 3 runs (256 to 257 atoms): 15 s each on one H100.", "HSE06 single point with a search for lower states in our DFT code, 3 runs (256 to 257 atoms): 51 s each on one H100.", "HISS single point with a search for lower states in our DFT code (256 atoms): 64 s on one H100."]}